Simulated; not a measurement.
{"formula": "AgH4Te", "space_group": "C2/m", "property": "band gap", "method": {"name": "HSE06, without phonons or spin–orbit coupling, but for the values that name the coupling", "program": "dft", "known_error": "In our tests on 80 compounds of Cu or Ag, HSE06 missed the measured gap by 0.35 eV on average, and was usually too narrow."}, "notes": ["HSE06's band edges were sought on its k-mesh, at points where the ground state's bands lie at or near their edges, and where its own levels pointed to a narrower gap. So a place that symmetry doesn't fix is usually taken from those bands, and is only rough.", "The change that spin–orbit coupling makes to the gap is from HSE06 made self-consistent with it.", "Coordinates of k are in the reciprocal axes of the conventional cell."], "values": {"band_gap_eV": 0.8, "gap_type": "indirect", "valence_top_at": "zone-boundary point k = (1, 0, 0)", "conduction_bottom_at": "zone-boundary point k = (0, 0, 0.5)", "least_direct_gap_eV": 1.23, "least_direct_gap_at": "near k = (0.88, 0, −0.13)", "band_gap_with_spin_orbit_eV": 0.76, "least_direct_gap_with_spin_orbit_eV": 1.15}, "structure": {"cell": {"a": 11.56, "b": 4.782, "c": 8.001, "beta": 122.02}, "sites": [["Ag", "4i", 0.1746, 0, 0.4523], ["H", "4i", 0.1129, 0, 0.0189], ["H", "4i", 0.158, 0, 0.129], ["H", "4i", 0.2065, 0, 0.7889], ["H", "4i", 0.2699, 0, 0.8899], ["Te", "4i", 0.473, 0, 0.6493]], "relaxed_in": "r²SCAN+rVV10", "starting_structure": "a calculated one from the Alexandria database"}, "ground_state": {"method": "r²SCAN+rVV10", "program": "dft", "energy_above_hull_meV_per_atom": 68, "band_gap_eV": 0.2, "band_gap_with_spin_orbit_eV": 0.18, "magnetic_order": "none"}, "notes_on_the_results": {"notes": ["The remaining notes are on the crystal's structure and ground state.", "The crystal's relaxation began in space group P-1 with 12 atoms in the primitive cell, and ended within 0.03 Å of the higher symmetry of space group C2/m."]}, "run_times": {"this_property": ["HSE06 single point with band energies, 2 runs (12 atoms): 10 s (18 k-points, bands at 3 k-points) and 17 s (90 k-points, bands at 6 k-points) on 16 vCPUs (Intel Xeon).", "HSE06 single point (12 atoms, 90 k-points): 22 s on 16 vCPUs (Intel Xeon).", "HSE06+SOC single point with band energies (12 atoms, 18 k-points, bands at 3 k-points): 79 s on 16 vCPUs (Intel Xeon).", "Together these used 34 vCPU-minutes."]}}